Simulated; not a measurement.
{"formula": "Y2NS", "space_group": "R3m", "property": "orbital make-up of the electronic states", "method": {"name": "r²SCAN, with Löwdin's projections of the states", "program": "our DFT code", "known_error": "In our tests on 61 crystals, our DFT code and VASP agreed within 0.05 eV on a centre and 1 point on a share nine times in ten, but another choice of orbitals often changes a share by 10 to 60% of itself, and typically moves a centre by 0.1 eV, or by 0.3 for an early metal's d and 0.7 for a metal's p."}, "notes": ["Our DFT code projects the states on free atoms' orbitals, made orthogonal by Löwdin's method, and our own script averages over energy, so counts and shares are approximate.", "A shell's centre is the mean energy of the middle 80% of its filled states, over all its element's atoms, and its marks are the means around their 10% and 90% points. Its count includes its share of the bonds, so a formally empty shell has one too.", "What a shell has below the lowest energy that is counted, as in the 2s bands of N, O and F, is left out, so its count can be short.", "Energies are from the Fermi level, and states are counted down to −12 eV. A shell may have gaps between its marks, so its centre is a mean and needn't be a level. Weight in a distant band can pull a mark far out, and the centre too.", "Densities of states are of both spins, and are converged to about 5%, except beside narrow peaks and in dips. Those at the Fermi level are averaged over about 0.1 eV, so beside a steep edge they take in its tail.", "The rest of the states lies in shells that aren't named, such as most elements' outer s, or in no orbital, as between the atoms. Most metals' empty p shells aren't projected on, so their neighbours' counts and shares take in part of that weight.", "The d shell of Y is wide enough to take in part of the neighbours' states, so its weight in the filled states and at the Fermi level can be too high.", "The remaining notes are on the crystal's structure and ground state.", "r²SCAN can give a metal moments that are too large, or that the real one lacks, and can choose the wrong order."], "caution": "The crystal's structure or ground state is in some doubt; see the notes after the results.", "values": {"filled_shells": {"Y 4d": {"electrons_per_atom": 1.7, "centre_eV": -3.29, "lower_mark_eV": -5.4, "upper_mark_eV": -0.4}, "N 2p": {"electrons_per_atom": 4.1, "centre_eV": -3.61, "lower_mark_eV": -4.7, "upper_mark_eV": -3.1}, "S 3p": {"electrons_per_atom": 4.7, "centre_eV": -4.4, "lower_mark_eV": -5.7, "upper_mark_eV": -3.0}}, "states_at_the_fermi_level_per_eV_per_atom": 0.26, "mean_states_per_eV_per_atom_in_ranges_from_the_fermi_level": {"−1.5 to 0 eV": 0.17, "−0.3 to 0 eV": 0.26, "0 to 0.3 eV": 0.3, "0 to 1.5 eV": 0.22}, "shares_at_the_fermi_level_percent": {"Y 4d": 86, "N 2p": 4, "S 3p": 3, "the rest": 7}, "states_at_the_fermi_level_per_eV_per_atom_of_its_element": {"Y 4d": 0.44, "N 2p": 0.044, "S 3p": 0.031}}, "structure": {"cell": {"a": 3.601, "c": 19.24}, "sites": [["Y", "3a", 0, 0, 0], ["Y", "3a", 0, 0, 0.1965], ["N", "3a", 0, 0, 0.5917], ["S", "3a", 0, 0, 0.765]], "relaxed_in": "r²SCAN", "starting_structure": "a calculated one from the Alexandria database"}, "ground_state": {"method": "r²SCAN", "program": "our DFT code", "energy_above_hull_meV_per_atom": 67, "magnetic_order": "ferromagnetic", "kind_of_order_is_decided_in_this_method": false}, "notes_on_the_results": {"notes": ["Within 1.5 eV of the Fermi level the density of states, per eV and atom and averaged over about 0.1 eV, is highest (0.46) at the upper end of that range. Unaveraged, it is under 0.002, as in a gap or a very light band, from about −2.48 to −1.33 eV.", "The remaining notes are on the crystal's structure and ground state.", "Another structure of this formula, one from Alexandria in space group R-3m, lies 58 meV per atom below the crystal.", "The magnetic order is undecided, since a rougher run with opposed spins, which are slight within the atomic spheres, ended near or below parallel spins and wasn't followed up."]}, "run_times": {"this_property": ["Our DFT code, r²SCAN single point with density of states (4 atoms, 12×12×12 k-mesh, 21×21×21 k-mesh for the density of states, spin-polarised): 50 s on 16 vCPUs (Intel Xeon)."]}}